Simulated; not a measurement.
{"title": "The residual resistivity of Ti (hcp) with C between the sites, 12.0 for each 100 of all its sites", "composition, at.%": {"Ti": 89.3, "C": 10.7}, "the perfect crystal": "Ti (hcp), P6_3/mmc (194)", "series": ["The residual resistivity of Ti (hcp) with C between the sites", "The residual resistivity of Ti (hcp) with defects, about 12 for each 100 of all the crystal's sites", "The residual resistivity of conductors with C between the sites, about 12 for each 100 of all the crystal's sites"], "method": "The Kubo–Greenwood formula, summed by our own script on the levels and velocities of plane-wave PAW DFT in VASP 6.6.1, in r²SCAN, PBEsol and LDA, all on structures that PBEsol relaxed at 520 eV on 2×2×2 k-points. Each method has one self-consistent run on each cell, on 8 other inequivalent k-points, at 400 eV, with a Gaussian smearing of 0.1 eV and the PBE PAW datasets C and Ti_pv. The runs have no spin, and no moments were tried. A periodic cell conducts perfectly by itself, so each one's conductivity, as a mean over directions, was summed with an added scattering rate η of 0.1 to 0.5 eV (a Lorentzian's half width), and fitted to 1/(ρ + aη) + cη. The result is the cells' mean ρ, and the extrapolation is our own. The atoms are at rest, so it leaves out phonons, as well as grain boundaries, surfaces, spin–orbit coupling and localisation beyond the cell.", "structures found by": "Three supercells of different shapes each had 192 Ti sites. In each, 23 C atoms were put at random, but at least 2.45 Å apart, on images of one place. That place is the lowest that the learned potential PET-MAD found for a lone one, by relaxing it from 4 holes and points between neighbours. Each cell was shaken and relaxed on PET-MAD, and PBEsol then relaxed its atoms and its cell. The disorder is frozen in, and wasn't annealed. We didn't calculate whether the crystal would hold so much, or would hold it in this form, so a real film may instead have other defects, clusters or a second phase.", "our tests": "We compared about 680 of our results with about 3 defects for each 100 sites, in PBEsol, with the dilute limit by another method and program, which they needn't match exactly. In hosts with ample carriers, about 530 defects with no spin gave a median of 0.99 times that limit, with four fifths between 0.78 and 1.22 times, and all between 0.3 and 2.5. Another 70 weak scatterers, whose limit is under 5 µΩ·cm, gave 0.8 to 2.3 times, and 34 that were run with spin 0.2 to 1.9. In semimetals and other hosts with few carriers, 46 gave 0.1 to 3.3 times. That leaves out the cases that we call unresolved and ten whose guests lay in another place, and no larger amount was compared. The functionals share these errors, so their spread is no bound on them.", "lab check": "This method narrowly passed its lab check on crystals. r²SCAN (or PBEsol, for three with moments) was off by a factor of 1.32 on average, where our limit for passing is 1.35, against the measured residual resistivities of 21 crystals with 2 to 26% of vacancies or solutes. It gave 0.6 to 1.3 times the measured value, but 3.5 times for one nitride whose perfect crystal is unstable. It put in the right order all ten pairs that differ only in amount, and whose measured values differ by over 20%. None had interstitials or exchanged atoms, and none was of NiAl, TiN, Ru, Mo, Rh or Ir.", "results": {"r²SCAN": {"the residual resistivity, in µΩ·cm": 151, "the same from each cell alone, µΩ·cm": [144, 159, 150], "the same from η of 0.2 to 0.6 eV, µΩ·cm": 161, "the same for the perfect crystal, which should give zero, µΩ·cm": 4.4, "states at the Fermi level, per eV and atom": 0.77, "the perfect crystal's states there": 0.77}, "PBEsol": {"the residual resistivity, in µΩ·cm": 135, "the same from each cell alone, µΩ·cm": [132, 138, 136], "the same from η of 0.2 to 0.6 eV, µΩ·cm": 145, "the same for the perfect crystal, which should give zero, µΩ·cm": 6.5, "states at the Fermi level, per eV and atom": 0.9, "the perfect crystal's states there": 0.94}, "LDA": {"the residual resistivity, in µΩ·cm": 131, "the same from each cell alone, µΩ·cm": [128, 132, 131], "the same from η of 0.2 to 0.6 eV, µΩ·cm": 140, "the same for the perfect crystal, which should give zero, µΩ·cm": 6.9, "states at the Fermi level, per eV and atom": 0.92, "the perfect crystal's states there": 0.99}}, "the methods' range, as % of their mean": 14, "the resistivity over the number of defects for each 100 of all the sites, µΩ·cm": {"r²SCAN": 13, "PBEsol": 11, "LDA": 11}, "each element's rough share of the states at the Fermi level within the atoms' spheres, in r²SCAN, %": {"Ti": 99, "C": 1}, "the relaxed cells, in PBEsol": {"density, g/cm³": 4.68, "the perfect crystal's density, g/cm³": 4.75, "swelling over the perfect crystal with as many sites, % by volume (unsure by 0.5 points or more)": 4.7, "a guest's mean number of host atoms within 1.25 times its distance from the second nearest": {"Ti": 6.0}, "the largest principal strain of any cell against the perfect crystal, at equal volumes, % (unsure by up to 2 points)": 0.8, "rms move of the atoms from their sites, Å": 0.06, "shortest and typical distance from an atom of the first element to the nearest of the second, Å": {"C–C": [2.98, 3.27], "C–Ti": [2.05, 2.07], "Ti–Ti": [2.78, 2.84]}}, "the first cell": {"vectors, Å": [[11.724, 0.004, 9.436], [-5.852, -10.136, 9.419], [5.857, -10.154, -9.435]], "atoms, Å": [["C", 10.3, -7.56, 7.05], ["C", 0.0, -10.13, 7.12], ["C", 2.9, -15.24, -2.36], ["C", 8.81, -5.11, 4.68], ["C", 7.29, -7.59, 7.07], ["C", 14.63, -10.14, -0.02], ["C", 11.69, -15.23, 2.38], ["C", 8.78, -10.18, 14.13], ["C", 10.27, -12.7, -0.02], ["C", 16.1, -12.67, 2.35], ["C", 5.86, -10.13, -2.37], ["C", 10.27, -12.67, 9.43], ["C", 8.8, -10.12, -4.74], ["C", 1.51, -12.68, 11.76], ["C", 2.93, -10.09, 4.72], ["C", 7.31, -12.69, 2.36], ["C", 4.42, -12.74, 4.74], ["C", 8.81, -10.18, 7.06], ["C", -1.46, -7.59, 4.72], ["C", 11.69, -5.08, 9.42], ["C", 4.37, -12.67, -0.01], ["C", 1.43, -7.6, 2.34], ["C", -4.34, -12.68, 7.05], ["Ti", 1.47, -16.09, 1.18], ["Ti", 2.92, -16.89, 3.51], ["Ti", -0.01, -13.57, 1.2], ["Ti", 1.44, -14.41, 3.51], ["Ti", 0.02, -13.59, 5.86], ["Ti", 1.46, -14.4, 8.25], ["Ti", -1.42, -11.02, 5.88], ["Ti", 0.0, -11.84, 8.28], ["Ti", -2.94, -8.48, 5.89], ["Ti", -1.47, -9.29, 8.34], ["Ti", 2.93, -18.59, 1.2], ["Ti", 4.41, -19.41, 3.48], ["Ti", 4.42, -16.1, 5.94], ["Ti", 5.88, -16.91, 8.24], ["Ti", 2.93, -13.54, 1.22], ["Ti", 4.37, -14.43, 3.52], ["Ti", 2.94, -13.57, 5.97], ["Ti", 4.43, -14.41, 8.25], ["Ti", 1.46, -11.01, 1.19], ["Ti", 2.96, -11.83, 3.54], ["Ti", 1.46, -11.0, 5.91], ["Ti", 2.96, -11.85, 8.3], ["Ti", 1.49, -10.98, 10.57], ["Ti", 2.92, -11.79, 13.0], ["Ti", 0.01, -8.48, 1.11], ["Ti", 1.44, -9.32, 3.51], ["Ti", 0.02, -8.41, 5.95], ["Ti", 1.48, -9.28, 8.31], ["Ti", 0.03, -8.43, 10.63], ["Ti", 1.48, -9.26, 12.99], ["Ti", -1.43, -5.9, 5.94], ["Ti", 0.04, -6.74, 8.34], ["Ti", 4.41, -16.13, 1.23], ["Ti", 5.87, -16.91, 3.55], ["Ti", 2.93, -13.53, -3.57], ["Ti", 4.41, -14.38, -1.19], ["Ti", 7.33, -16.09, 5.9], ["Ti", 8.79, -16.89, 8.21], ["Ti", 5.85, -13.57, 1.15], ["Ti", 7.34, -14.4, 3.56], ["Ti", 5.88, -13.55, 5.97], ["Ti", 7.32, -14.42, 8.25], ["Ti", 5.9, -13.54, 10.59], ["Ti", 7.32, -14.39, 12.94], ["Ti", 4.4, -10.98, -3.6], ["Ti", 5.88, -11.85, -1.21], ["Ti", 4.35, -10.96, 1.17], ["Ti", 5.84, -11.81, 3.53], ["Ti", 4.37, -11.01, 5.92], ["Ti", 5.82, -11.87, 8.31], ["Ti", 4.41, -10.98, 10.59], ["Ti", 5.81, -11.83, 12.91], ["Ti", 2.9, -8.45, -3.59], ["Ti", 4.42, -9.24, -1.18], ["Ti", 2.92, -8.4, 1.11], ["Ti", 4.39, -9.28, 3.46], ["Ti", 2.97, -8.42, 5.96], ["Ti", 4.37, -9.32, 8.3], ["Ti", 2.94, -8.44, 10.63], ["Ti", 4.39, -9.28, 12.97], ["Ti", 8.8, -18.59, 5.88], ["Ti", 10.25, -19.41, 8.2], ["Ti", 1.51, -5.87, 1.17], ["Ti", 2.91, -6.72, 3.54], ["Ti", 1.52, -5.89, 5.93], ["Ti", 2.93, -6.75, 8.28], ["Ti", 7.33, -16.12, 1.18], ["Ti", 8.76, -16.93, 3.57], ["Ti", 0.05, -3.36, 1.19], ["Ti", 1.54, -4.19, 3.59], ["Ti", 5.91, -13.55, -3.61], ["Ti", 7.34, -14.43, -1.24], ["Ti", 10.27, -16.08, 10.63], ["Ti", 0.01, -16.86, 3.52], ["Ti", 8.77, -13.58, 5.89], ["Ti", 10.25, -14.37, 8.21], ["Ti", 8.81, -13.57, 10.63], ["Ti", -1.46, -14.4, 3.52], ["Ti", 7.33, -10.97, 1.18], ["Ti", 8.78, -11.85, 3.57], ["Ti", 7.33, -10.99, 5.86], ["Ti", 8.75, -11.89, 8.25], ["Ti", 7.27, -11.0, 10.64], ["Ti", 8.73, -11.86, 12.91], ["Ti", 7.28, -10.96, 15.33], ["Ti", -2.93, -11.84, 8.33], ["Ti", 5.82, -8.43, -3.58], ["Ti", 7.33, -9.28, -1.15], ["Ti", 5.9, -8.43, 1.15], ["Ti", 7.33, -9.25, 3.53], ["Ti", 5.85, -8.43, 5.84], ["Ti", 7.34, -9.3, 8.29], ["Ti", 5.83, -8.48, 10.59], ["Ti", 7.3, -9.31, 12.92], ["Ti", 5.83, -8.42, 15.36], ["Ti", -4.42, -9.24, 8.3], ["Ti", 4.43, -5.92, -3.56], ["Ti", 5.89, -6.74, -1.17], ["Ti", 4.43, -5.91, 1.12], ["Ti", 5.81, -6.77, 3.48], ["Ti", 4.37, -5.89, 5.85], ["Ti", 5.81, -6.79, 8.3], ["Ti", 4.38, -5.96, 10.62], ["Ti", 5.84, -6.77, 13.01], ["Ti", 10.24, -16.11, 5.9], ["Ti", 11.7, -16.91, 8.3], ["Ti", -2.9, -13.58, 5.85], ["Ti", 4.43, -4.25, -1.17], ["Ti", 3.0, -3.38, 1.2], ["Ti", 4.39, -4.24, 3.56], ["Ti", 2.95, -3.39, 5.93], ["Ti", 4.43, -4.25, 8.21], ["Ti", 8.77, -13.54, 1.15], ["Ti", 10.27, -14.39, 3.63], ["Ti", 1.51, -0.8, 1.16], ["Ti", 2.94, -1.67, 3.51], ["Ti", 7.33, -11.0, -3.55], ["Ti", 8.82, -11.85, -1.22], ["Ti", 0.01, -18.56, 1.21], ["Ti", 7.33, -9.28, -5.94], ["Ti", 11.72, -13.49, 5.87], ["Ti", 1.44, -14.39, -1.16], ["Ti", 10.27, -10.99, 1.2], ["Ti", 11.74, -11.8, 3.55], ["Ti", 10.26, -11.02, 5.82], ["Ti", 11.74, -11.85, 8.21], ["Ti", 10.25, -11.01, 10.67], ["Ti", 0.0, -11.93, 3.47], ["Ti", 8.82, -8.44, -3.5], ["Ti", 10.27, -9.26, -1.2], ["Ti", 8.82, -8.46, 1.17], ["Ti", 10.27, -9.29, 3.5], ["Ti", 8.79, -8.46, 5.92], ["Ti", 10.25, -9.27, 8.27], ["Ti", 8.75, -8.45, 10.62], ["Ti", -1.51, -9.29, 3.52], ["Ti", 1.49, -16.06, 5.88], ["Ti", 8.8, -6.75, -1.18], ["Ti", 7.34, -5.95, 1.13], ["Ti", 8.79, -6.76, 3.41], ["Ti", 7.27, -5.88, 5.85], ["Ti", 8.78, -6.78, 8.27], ["Ti", 7.28, -5.89, 10.56], ["Ti", 8.79, -6.75, 12.94], ["Ti", 13.14, -16.04, 5.88], ["Ti", 2.94, -16.91, -1.11], ["Ti", 5.88, -3.39, 1.15], ["Ti", 7.3, -4.24, 3.53], ["Ti", 5.83, -3.34, 5.91], ["Ti", 7.34, -4.18, 8.23], ["Ti", 11.73, -13.52, 1.2], ["Ti", 13.16, -14.38, 3.59], ["Ti", -1.44, -10.98, 10.61], ["Ti", 5.87, -1.7, 3.54], ["Ti", 10.26, -10.95, -3.5], ["Ti", 11.72, -11.84, -1.24], ["Ti", 13.18, -10.95, 5.88], ["Ti", 2.91, -11.84, -1.22], ["Ti", 11.7, -8.46, 1.19], ["Ti", 13.19, -9.28, 3.51], ["Ti", 11.75, -8.44, 5.82], ["Ti", 1.52, -9.34, -1.18], ["Ti", 10.29, -5.95, 1.16], ["Ti", 11.77, -6.78, 3.47], ["Ti", 10.36, -5.86, 5.84], ["Ti", 11.83, -6.78, 8.22], ["Ti", 10.23, -5.92, 10.64], ["Ti", 0.01, -6.67, 3.56], ["Ti", 2.96, -13.53, 10.55], ["Ti", 10.27, -4.25, 3.46], ["Ti", 8.79, -3.4, 5.9], ["Ti", 10.27, -4.17, 8.22], ["Ti", 8.79, -3.36, 10.57], ["Ti", -1.46, -4.19, 3.56], ["Ti", 7.32, -0.82, 5.88], ["Ti", 8.79, -1.66, 8.19], ["Ti", 13.18, -10.94, 1.22], ["Ti", 14.63, -11.81, 3.56], ["Ti", 5.88, -18.57, 5.9], ["Ti", 13.19, -9.28, -1.23], ["Ti", 14.64, -8.45, 1.21], ["Ti", 4.38, -9.26, -5.89], ["Ti", 7.35, -16.07, 10.59], ["Ti", 14.68, -6.75, 3.52], ["Ti", 13.27, -5.94, 5.8], ["Ti", 3.0, -6.76, -1.24], ["Ti", 11.75, -3.33, 5.84], ["Ti", 1.49, -4.25, -1.19], ["Ti", 4.39, -10.95, 15.28], ["Ti", 11.75, -1.66, 8.24], ["Ti", 16.14, -10.96, 1.16], ["Ti", 5.85, -11.82, -5.9]]}, "run_times": ["relaxations with the learned potential PET-MAD, and not DFT, 5 runs (57 to 215 atoms): 27 to 35 s each on 4 vCPUs (AMD EPYC, Intel Xeon).", "PBEsol relaxation, in VASP, 8 runs (192 to 215 atoms): 884 to 9,370 s each on 32 vCPUs (AMD EPYC, Intel Xeon).", "r²SCAN single point with optical matrix elements, in VASP, 6 runs (192 to 215 atoms): 3,721 to 10,124 s each on 32 vCPUs (AMD EPYC, Intel Xeon).", "PBEsol single point with optical matrix elements, in VASP, 6 runs (192 to 215 atoms): 2,459 to 6,315 s each on 32 vCPUs (AMD EPYC, Intel Xeon).", "LDA single point with optical matrix elements, in VASP, 6 runs (192 to 215 atoms): 2,189 to 5,534 s each on 32 vCPUs (AMD EPYC)."]}